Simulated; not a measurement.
{"formula": "FePd6Cu5", "space_group": "Cmmm", "property": "plasma frequency and Fermi velocity", "method": {"name": "r²SCAN", "program": "The DFT code and BoltzTraP2 26.3.1", "known_error": "In our tests on 28 metals, its plasma frequencies missed the measured ones by 13% in the median and were mostly too high, most of all in the magnets Fe and FeSn, at 1.7 and 2.6 times the measured."}, "notes": ["BoltzTraP2 interpolated the bands from 1530 irreducible k-points. The sums over the Fermi surface are at 300 K, without spin–orbit coupling. The plasma frequency is Drude's, unscreened. All electrons are taken to have one mean free path λ, which isn't calculated. Correlations that make electrons heavier are left out.", "These are the figures of the magnetic order that is given, and can change much with that order.", "The remaining notes are on the crystal's structure and ground state.", "r²SCAN can give a metal moments that are too large, or that the real one lacks, and can choose the wrong order."], "values": {"plasma_frequency_eV": 4.89, "rms_fermi_velocity_1e5_m_per_s": 6.33, "resistivity_times_mean_free_path_1e-16_ohm_m2": 15.6, "lowest_plasma_frequency_eV": 4.71, "highest_plasma_frequency_eV": 5.1, "resistivity_times_mean_free_path_along_best_axis_1e-16_ohm_m2": 13.3, "resistivity_times_mean_free_path_along_worst_axis_1e-16_ohm_m2": 17.8, "spin_polarisation_of_current_percent": 56}, "structure": {"cell": {"a": 4.223, "b": 12.65, "c": 5.983}, "sites": [["Fe", "2a", 0, 0, 0], ["Pd", "4l", 0, 0.5, 0.2482], ["Pd", "8n", 0, 0.1657, 0.2498], ["Cu", "2d", 0, 0, 0.5], ["Cu", "4i", 0, 0.3319, 0], ["Cu", "4j", 0, 0.3333, 0.5]], "relaxed_in": "r²SCAN", "starting_structure": "a calculated one from the Alexandria database"}, "ground_state": {"method": "r²SCAN", "program": "dft", "energy_above_hull_meV_per_atom": 0, "magnetic_order": "ferromagnetic"}, "notes_on_the_results": {"notes": ["The plasma frequency is 5.10 eV along a, 4.85 along c and 4.71 along b, with a root mean square of 4.89.", "The resistivity times λ is 13.3 × 10⁻¹⁶ Ω m² along a, 16.6 along c and 17.8 along b, with a harmonic mean of 15.6.", "The mean plasma frequency is 4.33 eV for the majority spin and 2.28 eV for the minority spin, which add in squares. In these sums the two spins have 0.10 and 0.21 states per eV and atom, with root-mean-square velocities of 9.85 and 3.59 × 10⁵ m/s. With one relaxation time, the current's spin polarisation is 56%, in favour of the majority spin."]}, "run_times": {"this_property": ["r²SCAN single point with band energies, 12 runs (12 atoms, 576 k-points, spin-polarised): from 21 s (bands at 99 k-points) to 63 s (bands at 320 k-points) on 16 vCPUs (AMD EPYC), summing to 9.9 min.", "BoltzTraP2, band interpolation and Boltzmann transport, 4 runs (12 atoms, 13 bands): from 21 s (99 irreducible k-points) to 35 s (1,530 irreducible k-points) on 4 vCPUs (AMD EPYC), summing to 1.7 min.", "Together these used 2.8 vCPU-hours."]}}